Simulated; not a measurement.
{"formula": "SrCu3As2", "space_group": "C2/m", "property": "relaxed structure and formation energy", "method": {"name": "r²SCAN", "program": "dft", "known_error": "On compounds other than oxides and halides in our tests, it missed measured formation enthalpies by 0.06 eV per atom and volumes by 1.6% on average. Its competing phases and elements may have used any of our builds. Put on one zero, their energies agreed within 0.13 meV per atom in nine of ten, but about one magnetic run in fifty ended in another state."}, "notes": ["A learned potential took the relaxation's first steps, and DFT finished it. No distortion of lower symmetry was looked for, except any that an order of spins or orbitals brings, so the crystal may be unstable against one.", "The hull is built from a list of measured and predicted phases of these elements, in the same method. Most of those were relaxed by a learned potential and then loosely by DFT, which in a few left the potential's cell as it was.", "In our tests the cohesive energies of 22 transition metals missed by 0.4 eV per atom on average, and a compound carries its elements' errors in proportion.", "The states at the Fermi level are averaged over about 0.1 eV.", "A label such as Cu1 counts that element's sites, in the structure's order.", "The formation energy is relative to fcc Sr (ferromagnetic in r²SCAN, unlike the real metal; the moments lower that metal by about 8 meV per Sr atom), fcc Cu and black As (not its usual form).", "Our list of phases has no other structure of this formula, so none was compared."], "structure": {"cell": {"a": 15.437, "b": 4.049, "c": 7.522, "beta": 114.1}, "sites": [["Sr", "4i", 0.143, 0, 0.0608], ["Cu", "4i", 0.0481, 0, 0.3973], ["Cu", "4i", 0.3093, 0, 0.5458], ["Cu", "4i", 0.4109, 0, 0.3619], ["As", "4i", 0.1955, 0, 0.69], ["As", "4i", 0.4782, 0, 0.7909]], "relaxed_in": "r²SCAN", "before_relaxation": {"source": "a calculated one from the Alexandria database", "space_group": "C2/m", "cell": {"a": 15.547, "b": 4.082, "c": 7.581, "beta": 114.3}, "sites": [["Sr", "4i", 0.1442, 0, 0.0627], ["Cu", "4i", 0.0461, 0, 0.3933], ["Cu", "4i", 0.3099, 0, 0.5474], ["Cu", "4i", 0.4112, 0, 0.3591], ["As", "4i", 0.1945, 0, 0.6895], ["As", "4i", 0.4783, 0, 0.7968]]}}, "values": {"formation_energy_eV_per_atom": -0.502, "energy_above_hull_meV_per_atom": 5, "cohesive_energy_eV_per_atom": 3.71, "band_gap_eV": 0.0, "states_at_fermi_level_per_eV_per_atom": 0.28, "unenhanced_sommerfeld_coefficient_mJ_per_K2_per_mol_of_atoms": 0.65, "density_g_per_cm3": 6.62, "volume_Å3_per_atom": 17.88, "magnetic_order": "none", "dimensions_of_bonding": 3, "is_polar": false, "nearest_neighbours_Å": {"Cu–As": 2.41, "Sr–As": 3.16}, "neighbours": {"Sr": "7 As at 3.16 to 3.25 Å", "Cu1": "3 As (2 at 2.41 and 1 at 2.44 Å) and 7 Cu at 2.54 to 2.89 Å", "Cu2": "4 As (1 at 2.41, 1 at 2.50 and 2 at 2.67 Å) and 5 Cu (1 at 2.48, 2 at 2.63 and 2 at 2.89 Å) [CuAs₄ tetrahedron, uneven bonds, angles 98 to 118°]", "Cu3": "3 As (1 at 2.42 and 2 at 2.53 Å) and 6 Cu at 2.48 to 2.86 Å [1 more As at 2.96 Å]", "As1": "6 Cu at 2.41 to 2.67 Å and 3 Sr (2 at 3.16 and 1 at 3.21 Å)", "As2": "4 Cu (2 at 2.41, 1 at 2.42 and 1 at 2.50 Å) and 4 Sr (2 at 3.24 and 2 at 3.25 Å)"}, "shortest_distances_of_other_pairs_Å": {"Sr–Cu": 3.4}, "lowest_mixture_of_other_formulas": [{"formula": "SrCu2As2", "space_group": "P4/nmm", "share_of_atoms": 0.833, "formation_energy_eV_per_atom": -0.609, "structure_is_by_analogy": true}, {"formula": "Cu", "share_of_atoms": 0.167}], "energy_above_that_mixture_meV_per_atom": 5}, "notes_on_the_results": {"notes": ["Through its 7 As, Sr shares faces with 3 Sr, edges with 4 Sr and 8 Cu, and corners with 18 Cu. Through its 3 As, Cu1 shares edges with 2 Sr and 2 Cu, and corners with 7 Sr and 7 Cu (Cu–As–Cu 63 to 114°). Through its 4 As, Cu2 shares edges with 3 Sr and 5 Cu, and corners with 7 Sr and 8 Cu (Cu–As–Cu 98 to 131°). Through its 3 As, Cu3 shares edges with 3 Sr and 1 Cu, and corners with 4 Sr and 11 Cu (Cu–As–Cu 63 to 131°).", "The relaxed crystal is itself among the listed phases, one from Alexandria.", "No lower state came from starting with parallel spins.", "Its electrons could fill whole bands, but these overlap the next by at least 1.39 eV."]}, "run_times": {"relaxation_and_ground_state": ["The learned potential PET-MAD, first guess at the structure, which DFT may not use (12 atoms): 11 s on 4 vCPUs (Intel Xeon).", "r²SCAN single point, 5 runs (12 atoms): from 16 s (160 k-points, light settings) to 33 s (160 k-points, spin-polarised, light settings) on 4 vCPUs, summing to 2.2 min.", "r²SCAN relaxation (12 atoms, 200 k-points, 6 steps): 18 s on 16 vCPUs (AMD EPYC).", "r²SCAN relaxation (12 atoms, 432 k-points, 4 steps): 58 s on 4 vCPUs (Intel Xeon 6975P-C).", "r²SCAN single point with band energies (12 atoms, 240 k-points, bands at 282 k-points): 3 s on one H100 GPU.", "Together these used 18 vCPU-minutes and 3 s of an H100."]}}